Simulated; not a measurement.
{"material": "amorphous Ta₅₄Lu₃₅Al₁₁ oxide", "family": "amorphous high-κ oxides", "design": {"base": "Ta", "second": "Lu", "second_percent": 35, "third": "Al", "third_percent": 11, "fourth": null, "fourth_percent": 0, "nitrogen": 0}, "nominal_atomic_percent": {"Al": 3.62, "Lu": 11.51, "O": 67.11, "Ta": 17.76}, "method": "One cell of this glass, which learned potentials quenched from the melt and DFT then relaxed. One cell's values scatter about the glass's. Springs kept the hot anions from pairing. So fast a quench leaves more disorder than a real glass has, and the composition may really crystallise or unmix. VASP then calculated the cells in r²SCAN+rVV10 at one k-point, without spin. A learned potential proposes how the ions follow a strain or a field, and directions in which it slides are pinned. That can leave one cell's modulus a fifth too high. The moduli are Voigt's averages, an upper bound. Neighbours are counted within 1.32 times the cation's usual distance to its three nearest anions, and their means are over the cations. The mean bond length averages each kind of bond's median. The formation energy is from the elements' crystals and molecules, with no correction. The electrons' responses are plain r²SCAN's. The spectrum is of independent electrons on a finer mesh, with the empty bands raised by HSE06's shift. Tauc's line is fitted where α is 30,000 to 200,000 per cm, and no gap is given where it ends well below the cells' lowest transitions. The index is at 633 nm, from ε∞ in a finite field, with that spectrum's dispersion.", "check_against_measurements": {"summary": "Against measurements on dense films and bulk glasses of oxides and oxynitrides, this method's mean error, and its root-mean-square error in a change, were: density 1% low and 5% (45 cases); Young's modulus 18% low and 21% (29 cases); index 1% high and 3% (34 cases); dielectric constant κ 3% low and 37% (76 cases); Tauc gap 13% low and 23% (31 cases, and 1 with no value). Over amorphous materials of all sorts, they were 1% high and 2% for 50 bond lengths, and 1% high and 13% for 53 coordination numbers. No formation energy or thermal conductivity was compared.", "properties": {"density": {"bar": "met", "least_change_taken_as_resolved": "12%"}, "Young's modulus": {"bar": "missed, with an error in a change of 21% (23% among films), against a bar of 11% and 64% for predicting no change", "least_change_taken_as_resolved": "26%"}, "refractive index": {"bar": "missed, with an error in a change of 4.1% among films, against a bar of 3.5% and 19% for predicting no change", "least_change_taken_as_resolved": "7%"}, "dielectric constant κ": {"bar": "missed, with an error in a change of 37% (45% among films), against a bar of 15% and 90% for predicting no change", "least_change_taken_as_resolved": "57%"}, "Tauc gap": {"bar": "missed, with an error in a change of 23%, against a bar of 9% and 39% for predicting no change", "least_change_taken_as_resolved": "26%"}, "mean bond length": {"bar": "missed, with an error in a change of 2.7% among films, against a bar of 2% and 22% for predicting no change", "least_change_taken_as_resolved": "4%"}, "mean coordination number": {"bar": "missed, with an error in a change of 13% (15% among films), against a bar of 10% and 69% for predicting no change", "least_change_taken_as_resolved": "17%"}}}, "atoms_in_the_cell": {"Al": 4, "Lu": 12, "O": 69, "Ta": 18}, "density_g_per_cm3": 8.5, "youngs_modulus_gpa": 132.996, "mean_coordination": 6.235, "mean_bond_length_angstrom": 2.084, "formation_energy_ev_per_atom": -3.328, "static_dielectric_constant": 16.749, "refractive_index": 2.076, "tauc_gap_ev": 4.807, "bulk_modulus_gpa": 122.983, "shear_modulus_gpa": 50.386, "electronic_dielectric_constant": 4.161, "hse06_gap_between_levels_at_gamma_ev": 4.855, "failures": [], "structure_from_the_learned_potential": {"cubic_cell_side_angstrom": 10.944, "positions_angstrom": {"Al": [[9.835, 5.016, 8.015], [0.384, 7.367, 9.753], [8.587, 8.499, 5.337], [7.438, 0.337, 10.543]], "Lu": [[8.459, 5.851, 0.973], [5.926, 9.063, 7.999], [6.491, 8.942, 2.45], [9.555, 5.282, 4.505], [3.191, 10.529, 3.678], [5.705, 3.266, 0.057], [9.159, 2.16, 6.433], [3.955, 7.266, 5.232], [9.804, 1.374, 3.05], [2.161, 2.341, 1.63], [4.056, 3.199, 5.049], [2.257, 1.774, 9.13]], "O": [[8.004, 2.382, 2.455], [10.123, 8.138, 6.387], [7.154, 1.631, 6.794], [8.281, 3.661, 5.071], [9.62, 4.247, 0.263], [4.373, 4.911, 9.86], [1.179, 2.355, 7.321], [10.867, 3.902, 3.371], [9.138, 9.622, 9.564], [3.742, 5.459, 6.548], [10.903, 1.951, 1.195], [1.002, 9.898, 5.852], [8.358, 5.899, 7.916], [1.824, 6.556, 10.377], [7.339, 9.439, 4.494], [2.761, 1.18, 5.093], [2.204, 0.038, 7.775], [2.42, 0.361, 0.01], [8.565, 1.652, 10.487], [5.366, 10.568, 3.697], [2.549, 4.512, 8.429], [6.259, 6.88, 1.37], [8.048, 9.191, 7.042], [3.863, 1.051, 2.076], [3.773, 8.65, 8.505], [8.584, 7.88, 1.905], [8.105, 5.117, 2.938], [1.743, 4.659, 1.482], [2.044, 8.672, 3.714], [5.396, 4.824, 4.21], [3.49, 9.223, 5.869], [6.099, 4.406, 6.572], [6.212, 8.078, 9.876], [0.274, 5.992, 8.488], [3.53, 2.919, 0.05], [4.321, 0.807, 9.35], [9.83, 10.546, 1.607], [10.825, 1.62, 4.973], [4.008, 5.971, 0.879], [1.146, 3.454, 10.226], [2.831, 3.325, 3.331], [0.629, 8.701, 8.5], [7.554, 9.884, 0.654], [9.64, 3.326, 8.492], [5.745, 6.054, 8.396], [0.366, 9.093, 0.197], [1.822, 7.219, 6.411], [9.922, 8.814, 4.035], [5.799, 7.56, 6.402], [5.828, 4.137, 1.97], [5.965, 3.075, 8.86], [1.926, 4.37, 5.37], [6.919, 5.159, 10.586], [5.438, 10.834, 6.611], [5.28, 7.514, 3.556], [6.056, 1.179, 0.397], [0.49, 6.395, 4.12], [5.883, 2.133, 4.412], [10.641, 4.811, 6.432], [0.25, 0.944, 9.895], [8.363, 0.86, 4.671], [10.13, 0.3, 7.249], [8.088, 6.743, 5.302], [1.381, 0.3, 2.41], [4.727, 9.567, 1.108], [9.754, 7.195, 10.612], [3.178, 6.047, 3.457], [6.714, 0.026, 8.969], [4.17, 2.611, 7.202]], "Ta": [[4.347, 0.269, 0.46], [4.937, 5.876, 2.625], [2.476, 4.859, 10.649], [1.57, 5.355, 6.966], [5.591, 6.47, 10.49], [10.098, 2.718, 10.34], [9.812, 9.516, 7.806], [7.066, 3.534, 3.512], [2.404, 9.15, 7.418], [5.672, 1.353, 7.979], [1.202, 0.954, 6.129], [1.558, 4.804, 3.439], [4.646, 4.453, 7.954], [6.938, 6.064, 6.726], [0.584, 0.01, 0.648], [0.565, 8.277, 4.763], [9.274, 8.949, 0.557], [6.586, 0.28, 5.012]]}}, "structure_relaxed_by_dft": {"cubic_cell_side_angstrom": 10.867, "positions_angstrom": {"Al": [[9.659, 4.983, 7.852], [0.217, 7.19, 9.666], [8.647, 8.506, 5.243], [7.486, 0.017, 10.254]], "Lu": [[8.312, 5.868, 0.983], [5.866, 8.922, 7.672], [6.415, 8.926, 2.524], [9.529, 5.416, 4.436], [3.328, 10.515, 3.307], [6.824, 2.959, 0.263], [9.296, 2.29, 6.348], [3.841, 7.196, 5.299], [9.794, 1.58, 2.911], [2.343, 2.389, 1.421], [4.005, 3.321, 5.143], [2.278, 2.039, 8.937]], "O": [[7.837, 2.393, 2.143], [10.084, 8.097, 6.385], [7.252, 1.549, 6.754], [8.04, 4.08, 5.312], [9.054, 3.981, 0.248], [3.92, 5.739, 9.41], [0.956, 2.286, 7.128], [10.731, 3.741, 3.421], [8.946, 9.707, 9.599], [3.619, 5.291, 6.522], [0.044, 2.022, 1.103], [1.203, 9.683, 6.147], [8.263, 5.872, 7.493], [1.639, 6.64, 10.426], [7.645, 9.786, 4.467], [2.807, 1.037, 4.997], [2.217, 0.195, 7.811], [2.365, 0.683, 10.771], [8.402, 1.544, 10.307], [5.429, 10.541, 3.718], [2.441, 4.295, 8.398], [6.241, 6.864, 1.334], [7.957, 9.072, 6.966], [3.993, 1.093, 1.754], [3.242, 9.366, 9.702], [8.636, 7.808, 2.086], [8.217, 4.924, 2.866], [1.714, 4.631, 1.487], [2.438, 8.624, 4.133], [5.787, 5.0, 4.294], [3.739, 8.583, 7.076], [5.793, 4.079, 6.532], [5.917, 8.094, 9.653], [0.174, 5.877, 8.419], [3.465, 3.258, 10.574], [4.291, 0.814, 9.172], [9.714, 10.624, 1.578], [10.743, 1.253, 4.842], [4.026, 5.816, 0.875], [0.896, 3.608, 10.12], [2.816, 3.169, 3.304], [0.491, 8.626, 8.608], [7.449, 9.644, 0.686], [9.45, 3.324, 8.395], [5.876, 5.822, 8.198], [0.344, 9.074, 0.322], [1.692, 6.957, 6.349], [10.124, 8.8, 4.069], [5.818, 7.305, 6.169], [5.828, 4.041, 2.055], [5.877, 3.029, 8.964], [1.858, 4.145, 5.328], [6.816, 5.122, 10.47], [5.364, 10.858, 6.424], [5.161, 7.5, 3.535], [6.033, 0.855, 0.194], [0.626, 6.34, 4.013], [5.707, 2.204, 4.358], [10.508, 4.641, 6.321], [0.125, 0.943, 9.738], [8.165, 1.683, 4.434], [9.933, 0.254, 7.146], [8.043, 6.852, 4.995], [1.477, 0.298, 2.291], [4.531, 9.443, 1.368], [9.542, 7.178, 10.528], [3.303, 5.738, 3.582], [6.606, 10.747, 8.734], [4.01, 2.51, 7.252]], "Ta": [[4.29, 0.036, 0.206], [4.995, 5.819, 2.617], [2.422, 4.947, 10.553], [1.521, 5.147, 6.908], [5.498, 6.444, 10.327], [10.017, 2.675, 10.178], [9.63, 9.461, 7.807], [7.105, 3.441, 3.574], [2.348, 9.249, 8.13], [5.639, 1.375, 7.926], [1.273, 0.8, 6.021], [1.544, 4.634, 3.415], [4.61, 4.374, 8.063], [6.853, 5.717, 6.276], [0.602, 0.077, 0.586], [0.751, 8.175, 4.934], [9.232, 8.905, 0.721], [6.609, 0.509, 4.985]]}}, "run_times": ["melt and quench on the learned potential PET-MAD-S 1.6 (with VASP's single points, to correct its pressure), 6 runs (98 to 103 atoms): 8,822 to 11,092 s each on 4 vCPUs (AMD EPYC, Intel Xeon).", "r²SCAN+rVV10 relaxation in VASP, 6 runs (98 to 103 atoms): 1,680 to 8,669 s each on 16 vCPUs (AMD EPYC).", "r²SCAN response to a field in VASP, 4 runs (98 to 103 atoms): 2,398 to 3,427 s each on 16 vCPUs (AMD EPYC).", "r²SCAN+rVV10 force constants in VASP, 4 runs (98 to 103 atoms): 662 to 852 s each on 16 vCPUs (AMD EPYC, Intel Xeon).", "r²SCAN+rVV10 elastic constants in VASP, 6 runs (98 to 103 atoms): 1,209 to 1,712 s each on 16 vCPUs (AMD EPYC, Intel Xeon).", "HSE06 levels in VASP, 4 runs (98 to 103 atoms): 411 to 1,072 s each on 16 vCPUs (AMD EPYC).", "r²SCAN optical spectrum in VASP, 4 runs (98 to 103 atoms): 854 to 1,341 s each on 16 vCPUs (AMD EPYC)."]}